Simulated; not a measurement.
{"title": "Diffusion of In through CuAl₂, by Al vacancies", "series": ["Guests in CuAl₂, on the Al site", "In in intermetallic compounds, on a host atom's site"], "method": "Plane-wave PAW DFT in our DFT code, in a neutral periodic cell of the ideal crystal, of fixed size, at 0 K, with no zero-point energy or spin–orbit coupling. The learned potential PET-MAD-S 1.6 proposed starting structures, and gives none of the values. r²SCAN relaxed them with quicker settings: a 2×2×2 k-mesh, a smearing of 0.2 eV, coarser grids, larger cores for a host's late metals, and plane waves that fade out around 390 eV. r²SCAN's energies are single points at those structures, on a 6×6×5 mesh (interpolated from a coarser one) with that cutoff at 450 eV and a search for lower electronic and magnetic states, and are extrapolated from a smearing of 0.1 eV to none. PBEsol, RPBE and optB86b-vdW gave single points on the coarse mesh, with spin only where r²SCAN has moments and with those structures stretched to each one's own lattice, and take r²SCAN's correction for the mesh.", "search": "The potential found 16 forms and tried 68 paths between them. r²SCAN then made 15 relaxations, screened the saddles that could matter by single points, and made 15 climbing-image elastic bands, from bent starts. No saddle's vibrations were calculated. The search allows one vacancy, within 5.6 Å of the guest, and at most one host atom on a wrong site, so it leaves out clusters of vacancies. This is diffusion through the perfect lattice, while in a real film grain boundaries are often much faster.", "definitions": "The migration barrier is the highest saddle of the lowest path found on which the guest can travel without end, over the defect's lowest form. The pair has to travel as a whole, so the vacancy must also get round the guest, or leave it and come back. A binding energy is positive where the two attract. The activation energies are the highest saddle over the lone guest on its site, with and without the cost of making the vacancy, and hold at low temperature while few guests are paired. But where a vacancy costs less than the binding energy, most guests on these sites are paired in equilibrium, so the one with equilibrium vacancies counts from the pair, and equals the migration barrier. Clusters aren't allowed for. A guest that prefers another sort of site has to pay that difference too. A removed host atom goes to a reservoir at either of two limits. Each is where the host meets that pure element (face-centred cubic Cu; face-centred cubic Al) or, if that comes first, where the other element's vacancies cost nothing. Each method has its own limits, which are named as in r²SCAN. These are outer bounds, which ignore antisites, the host's other compounds and any that the guest would form. A relaxation volume is by how much the defect would swell the crystal at a fixed shape (which the bulk modulus also assumes), and directions are on the conventional cell's three axes.", "known_errors": "Against measurements, the main method's activation energies with equilibrium vacancies, taken at a pure element's chemical potential or midway between the two and not at these records' narrower limits, were 51% off on average (2.25 eV, and at worst 101% too high, for Mo in MoSi₂) for 10 cases in TiC, ZrC, NbC, NiAl, MoSi₂, TiSi₂, CoSi₂ and TiN, and 9 were too high. That misses our mark for the values. The other functionals erred alike. The cell's size and the search's limits explain a part. The rest, which wasn't tested, is probably that real samples are off stoichiometry, and diffuse by clusters of defects or along boundaries. So diffusion in a real film may be many decades faster. The barrier wasn't checked apart from the other terms. In tests, a final mesh 1.6 times as dense moved 9 barriers by 0.01 eV on average (0.4% of their size, and 0.03 eV at most), and 21 vacancies' formation energies by 0.03 eV on average (1.4% of their size, and 0.13 eV at most). Cells of twice the size moved 14 barriers by 0.09 eV on average (3.0% of their size, and 0.39 eV at most), and 12 vacancies' formation energies by 0.07 eV on average (2.3% of their size, and 0.29 eV at most). VASP in our DFT code's place moved 7 barriers by 0.01 eV on average (0.3% of their size, and 0.02 eV at most), and 4 vacancies' formation energies by 0.01 eV on average (0.3% of their size, and 0.02 eV at most). The search can miss a lower path or form. Of 53 routes that a test searched again, twice as hard and with other potentials, 4 ended with a saddle or a resting form over 0.1 eV lower, and 2 with one that much higher, by up to 23% of the barrier. Binding energies are less sure in proportion. The denser mesh moved 7 of them by 0.03 eV on average (9% of their size, and 0.06 eV at most), and the larger cells moved 10 by 0.04 eV (10%, and 0.14 eV at most).", "host": {"name": "CuAl₂", "structure": "the θ phase", "space_group": "I4/mcm (140)", "r²SCAN lattice constants, Å": [6.001, 6.001, 4.801], "r²SCAN bulk modulus, GPa": 114, "supercell": "96 sites, at least 12 Å from their images", "formation energy, eV per atom": {"r²SCAN": -0.16, "PBEsol": -0.17, "RPBE": -0.15, "optB86b-vdW": -0.16}, "r²SCAN mean Bader charges, e": {"Cu": -2.1, "Al": 1.06}, "r²SCAN chemical potentials, in eV from the pure elements'": {"Cu-rich": {"Cu": 0.0, "Al": -0.24}, "Al-rich": {"Cu": -0.48, "Al": 0.0}}}, "values": {"migration barrier, eV": {"r²SCAN": 0.88, "PBEsol": 0.84, "RPBE": 0.82, "optB86b-vdW": 0.78}, "vacancy's formation energy, eV": {"against pure Al": {"r²SCAN": 1.33, "PBEsol": 1.5, "RPBE": 1.3, "optB86b-vdW": 1.4}, "Cu-rich": {"r²SCAN": 1.09, "PBEsol": 1.24, "RPBE": 1.07, "optB86b-vdW": 1.16}, "Al-rich": {"r²SCAN": 1.33, "PBEsol": 1.5, "RPBE": 1.3, "optB86b-vdW": 1.4}}, "activation energy with equilibrium vacancies, eV": {"Cu-rich": {"r²SCAN": 1.61, "PBEsol": 1.75, "RPBE": 1.53, "optB86b-vdW": 1.6}, "Al-rich": {"r²SCAN": 1.85, "PBEsol": 2.01, "RPBE": 1.75, "optB86b-vdW": 1.84}}, "binding energy of the lowest pair, eV": {"r²SCAN": 0.36, "PBEsol": 0.33, "RPBE": 0.37, "optB86b-vdW": 0.34}, "activation energy at a fixed concentration of vacancies, eV": {"r²SCAN": 0.53, "PBEsol": 0.51, "RPBE": 0.45, "optB86b-vdW": 0.44}, "r²SCAN binding energy of a pair 5.57 Å apart, partly with the quicker settings, eV": 0.04, "the path's highest hop that moves the guest": {"in which": "the guest moves 2.71 Å", "its top over the lowest pair, eV": {"r²SCAN": 0.88, "PBEsol": 0.91, "RPBE": 0.76, "optB86b-vdW": 0.78}}, "directions": "That barrier is for travel within the (1 1 0) plane or any equivalent. A vacancy that goes further than 5.6 Å from the guest wasn't tried, and might open more directions at that barrier.", "migration barrier in all three dimensions (an upper bound), eV": {"r²SCAN": 1.18, "PBEsol": 1.19, "RPBE": 1.05, "optB86b-vdW": 1.06}, "agreement": "r²SCAN, PBEsol, RPBE and optB86b-vdW put the migration barrier from 0.78 to 0.88 eV, a spread of 11% of r²SCAN's value."}, "rates": {"about": "Each is log₁₀ of a rate in s⁻¹, as ν exp(−E/kT) with that functional's energy. ν is 1.9 THz, the frequency in a sine-shaped well of the limiting hop's r²SCAN height, length and mass. That leaves out the entropy and the number of equivalent hops, which can add two or more decades, and an error of 0.1 eV is 0.75 decades at 400 °C.", "one pair's passages over the highest saddle": {"100 °C": {"r²SCAN": 0.4, "PBEsol": 1.0, "RPBE": 1.2, "optB86b-vdW": 1.8}, "400 °C": {"r²SCAN": 5.7, "PBEsol": 6.0, "RPBE": 6.2, "optB86b-vdW": 6.4}, "800 °C": {"r²SCAN": 8.1, "PBEsol": 8.4, "RPBE": 8.4, "optB86b-vdW": 8.6}}}, "the lowest form, in r²SCAN": {"form": "The guest is on a site of Al, 0.42 Å from its centre. Empty site: Al (2.3 Å from the guest).", "guest's nearest atoms' distances, Å": {"Cu": [2.74, 2.74, 2.74, 2.74], "Al": [2.96, 2.96, 2.96, 2.97, 3.12, 3.12, 3.13, 3.13]}, "guest's Bader charge, e": 0.17, "guest's Bader volume, Å³": 20.9, "guest's moment, μB": 0.0, "relaxation volume, Å³": 1.4, "atoms around the guest (x y z from it, Å)": "Cu -0.67 -2.37 -1.20; Cu -0.67 -2.37 1.20; Cu 2.37 0.67 -1.20; Cu 2.37 0.67 1.20; Al -1.65 -0.29 2.45; Al 0.29 1.65 2.45; Al -1.65 -0.29 -2.45; Al 0.29 1.65 -2.45; Al -2.77 -1.43 0.00; Al 1.44 2.77 0.00; Al 1.42 -1.42 -2.41; Al 1.42 -1.42 2.41"}, "the highest saddle, in r²SCAN": {"on a hop in which": "the guest moves 2.71 Å", "guest's nearest atoms' distances, Å": {"Cu": [2.48, 3.06, 3.08], "Al": [2.71, 2.71, 2.84, 2.84]}, "guest's moment, μB": 0.0, "relaxation volume, Å³": 8.1, "atoms around the guest (x y z from it, Å)": "Cu 0.00 -2.48 0.01; Al -1.20 2.06 -1.29; Al 1.20 2.04 1.30; Al -2.16 -1.37 -1.24; Al 2.17 -1.35 1.25; Cu -2.95 0.79 0.00; Cu 2.97 0.80 0.02; Cu -0.03 -2.21 -2.35; Cu 0.04 -2.21 2.37"}, "path": {"about": "Energies here are r²SCAN's with the quicker settings, over form A, which is the lowest with the final ones. These hops can be repeated without end, and each round advances the guest by 2.4 Å along [0 0 1] on average.", "forms": {"A": {"energy, eV": 0.0, "form": "The guest is on a site of Al, 0.42 Å from its centre. Empty site: Al (2.3 Å from the guest)."}, "B": {"energy, eV": 0.16, "form": "The guest is on a site of Al, 0.21 Å from its centre. Empty site: Al (2.9 Å from the guest)."}, "C": {"energy, eV": 0.22, "form": "The guest is on a site of Al, 0.16 Å from its centre. Empty site: Al (3.1 Å from the guest)."}}, "hops": [{"from": "B", "to": "C", "in which": "an atom of Al moves 2.8 Å", "top, eV": 0.82}, {"from": "C", "to": "B", "in which": "an atom of Al moves 2.8 Å", "top, eV": 0.82}, {"from": "B", "to": "B", "in which": "the guest moves 2.71 Å", "top, eV": 0.82}]}, "run_times": ["r²SCAN relaxation of the perfect supercell, in our DFT code (96 atoms): 31 s on 16 vCPUs (AMD EPYC).", "r²SCAN single points at the full cutoff, on the fine mesh with a search for lower electronic states, and on the coarse mesh, in our DFT code, 11 runs (95 to 96 atoms): 381 to 1,404 s each on 16 vCPUs (AMD EPYC, Intel Xeon).", "single points in PBEsol, RPBE, optB86b-vdW, in our DFT code, 4 runs (95 to 96 atoms): 53 to 2,766 s each on 8 vCPUs (AMD EPYC, Intel Xeon).", "relaxations of a reference crystal or molecule in each functional, in our DFT code, 8 runs (1 to 6 atoms): 5 to 119 s each on 8 vCPUs (AMD EPYC).", "a search for forms and paths with the learned potential PET-MAD-S 1.6, which only proposes structures (95 atoms): 456 s on 8 vCPUs (Intel Xeon).", "a stretch of the search for the lowest path, which is many r²SCAN relaxations and elastic bands, in our DFT code (95 atoms): 2,390 s on 16 vCPUs (Intel Xeon).", "a search for single sites' forms with the learned potential PET-MAD-S 1.6, which only proposes structures, 2 runs (95 to 96 atoms): 59 to 171 s each on 4 vCPUs (AMD EPYC, Intel Xeon).", "r²SCAN relaxations of one site, in our DFT code, 2 runs (95 to 96 atoms): 47 to 127 s each on 8 vCPUs (AMD EPYC, Intel Xeon)."]}